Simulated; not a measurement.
{"formula": "BaIn2Te2S2", "space_group": "Cccm", "property": "infrared spectrum", "method": {"name": "r²SCAN+rVV10, from the harmonic vibrations at Γ and the Born charges, with the response to a field in r²SCAN", "program": "dft", "known_error": "In our tests of r²SCAN on 200 measured infrared and Raman lines of 41 crystals, half of the frequencies were within 1.6% and nine in ten within 7%, soft ones worst, but no intensity was compared with a measurement."}, "notes": ["By symmetry, the optical modes are 5Ag + 6B1g + 5B2g + 5B3g, seen in Raman spectra alone; 3B1u + 6B2u + 6B3u, seen in infrared spectra alone; and 3Au, seen in neither.", "Only a few kinds of bond are examined in naming a mode's motion, so it may also stretch others.", "The lines are at their harmonic, transverse frequencies. Stability away from Γ wasn't calculated. Intensities are areas, averaged over directions and for a mole of the formula as it's written. A relative one has the largest as 100, and is null where symmetry forbids the line. Brackets give the direction of the field that is absorbed. Only the main shares of the kinetic energy are given.", "The values leave out spin–orbit coupling.", "The remaining notes are on the crystal's structure and ground state.", "The gap in r²SCAN+rVV10 is typically 20 to 30% too narrow, by our tests."], "values": {"infrared_active_lines": 15, "strongest_line_cm-1": 239, "its_intensity_km_per_mol": 509, "total_intensity_km_per_mol": 1790, "highest_polar_longitudinal_frequency_cm-1": 311, "lines": [{"frequency_cm-1": 27, "symmetry": "B3g", "relative_intensity": null, "raman_active": true, "kinetic_energy": "Te 48%, Ba 43%"}, {"frequency_cm-1": 33, "symmetry": "B3u (∥ a)", "relative_intensity": 1, "raman_active": false, "kinetic_energy": "Te 48%, Ba 32%, In 15%"}, {"frequency_cm-1": 34, "symmetry": "B2g", "relative_intensity": null, "raman_active": true, "kinetic_energy": "Te 66%, Ba 23%"}, {"frequency_cm-1": 45, "symmetry": "B3g", "relative_intensity": null, "raman_active": true, "kinetic_energy": "Te 40%, In 33%, Ba 27%"}, {"frequency_cm-1": 46, "symmetry": "B2u (∥ b)", "relative_intensity": 0, "raman_active": false, "kinetic_energy": "In 48%, Te 40%", "motion": "shifts In₂S₂ groups"}, {"frequency_cm-1": 56, "symmetry": "B2g", "relative_intensity": null, "raman_active": true, "kinetic_energy": "In 42%, Te 40%, Ba 18%"}, {"frequency_cm-1": 56, "symmetry": "Au", "relative_intensity": null, "raman_active": false, "kinetic_energy": "Te 52%, In 47%"}, {"frequency_cm-1": 57, "symmetry": "B3u (∥ a)", "relative_intensity": 0, "raman_active": false, "kinetic_energy": "In 64%, Ba 20%", "motion": "shifts In₂S₂ groups"}, {"frequency_cm-1": 61, "symmetry": "B1u (∥ c)", "relative_intensity": 5, "raman_active": false, "kinetic_energy": "Ba 76%"}, {"frequency_cm-1": 70, "symmetry": "B1g", "relative_intensity": null, "raman_active": true, "kinetic_energy": "In 86%", "motion": "turns In₂S₂ groups"}, {"frequency_cm-1": 72, "symmetry": "B2u (∥ b)", "relative_intensity": 1, "raman_active": false, "kinetic_energy": "In 44%, Ba 22%, Te 22%", "motion": "shifts In₂S₂ groups"}, {"frequency_cm-1": 75, "symmetry": "Ag", "relative_intensity": null, "raman_active": true, "kinetic_energy": "In 88%", "motion": "turns In₂S₂ groups"}, {"frequency_cm-1": 76, "symmetry": "B1g", "relative_intensity": null, "raman_active": true, "kinetic_energy": "Ba 98%"}, {"frequency_cm-1": 101, "symmetry": "B3g", "relative_intensity": null, "raman_active": true, "kinetic_energy": "Te 58%, Ba 29%"}, {"frequency_cm-1": 108, "symmetry": "B3u (∥ a)", "relative_intensity": 1, "raman_active": false, "kinetic_energy": "Te 55%, Ba 27%"}, {"frequency_cm-1": 114, "symmetry": "Ag", "relative_intensity": null, "raman_active": true, "kinetic_energy": "Te 63%, In 34%"}, {"frequency_cm-1": 115, "symmetry": "B1g", "relative_intensity": null, "raman_active": true, "kinetic_energy": "Te 70%, In 27%"}, {"frequency_cm-1": 119, "symmetry": "B2g", "relative_intensity": null, "raman_active": true, "kinetic_energy": "Ba 48%, Te 28%"}, {"frequency_cm-1": 121, "symmetry": "B2u (∥ b)", "relative_intensity": 13, "raman_active": false, "kinetic_energy": "Ba 44%, Te 39%"}, {"frequency_cm-1": 137, "symmetry": "B3g", "relative_intensity": null, "raman_active": true, "kinetic_energy": "S 87%", "motion": "turns In₂S₂ groups"}, {"frequency_cm-1": 138, "symmetry": "B2g", "relative_intensity": null, "raman_active": true, "kinetic_energy": "S 88%", "motion": "turns In₂S₂ groups"}, {"frequency_cm-1": 143, "symmetry": "B3u (∥ a)", "relative_intensity": 21, "raman_active": false, "kinetic_energy": "Te 59%, In 34%", "motion": "stretches In–Te"}, {"frequency_cm-1": 147, "symmetry": "Au", "relative_intensity": null, "raman_active": false, "kinetic_energy": "S 64%, Te 23%"}, {"frequency_cm-1": 148, "symmetry": "B3g", "relative_intensity": null, "raman_active": true, "kinetic_energy": "Te 49%, In 39%", "motion": "stretches In–Te"}, {"frequency_cm-1": 151, "symmetry": "B1u (∥ c)", "relative_intensity": 70, "raman_active": false, "kinetic_energy": "S 89%", "motion": "bends In₂S₂ groups"}, {"frequency_cm-1": 151, "symmetry": "B2u (∥ b)", "relative_intensity": 9, "raman_active": false, "kinetic_energy": "Te 62%, In 22%", "motion": "stretches In–Te"}, {"frequency_cm-1": 155, "symmetry": "B2g", "relative_intensity": null, "raman_active": true, "kinetic_energy": "Te 59%, In 31%", "motion": "stretches In–Te"}, {"frequency_cm-1": 167, "symmetry": "B1u (∥ c)", "relative_intensity": 28, "raman_active": false, "kinetic_energy": "In 51%, Te 48%", "motion": "stretches In–Te"}, {"frequency_cm-1": 182, "symmetry": "Ag", "relative_intensity": null, "raman_active": true, "kinetic_energy": "In 54%, Te 36%", "motion": "bends In₂S₂ groups"}, {"frequency_cm-1": 187, "symmetry": "B1g", "relative_intensity": null, "raman_active": true, "kinetic_energy": "In 59%, Te 29%", "motion": "bends In₂S₂ groups"}, {"frequency_cm-1": 202, "symmetry": "Au", "relative_intensity": null, "raman_active": false, "kinetic_energy": "In 40%, S 35%, Te 25%", "motion": "bends In₂S₂ groups"}, {"frequency_cm-1": 239, "symmetry": "B3u (∥ a)", "relative_intensity": 100, "raman_active": false, "kinetic_energy": "S 84%, In 16%", "motion": "stretches In–S"}, {"frequency_cm-1": 240, "symmetry": "B2u (∥ b)", "relative_intensity": 8, "raman_active": false, "kinetic_energy": "S 84%, In 16%", "motion": "stretches In–S"}, {"frequency_cm-1": 244, "symmetry": "B1g", "relative_intensity": null, "raman_active": true, "kinetic_energy": "S 88%", "motion": "stretches In–S antisymmetrically"}, {"frequency_cm-1": 245, "symmetry": "Ag", "relative_intensity": null, "raman_active": true, "kinetic_energy": "S 89%", "motion": "stretches In–S antisymmetrically"}, {"frequency_cm-1": 286, "symmetry": "B3u (∥ a)", "relative_intensity": 41, "raman_active": false, "kinetic_energy": "S 77%, In 23%", "motion": "stretches In–S"}, {"frequency_cm-1": 288, "symmetry": "B2u (∥ b)", "relative_intensity": 51, "raman_active": false, "kinetic_energy": "S 78%, In 22%", "motion": "stretches In–S"}, {"frequency_cm-1": 316, "symmetry": "B1g", "relative_intensity": null, "raman_active": true, "kinetic_energy": "S 86%", "motion": "stretches In–S symmetrically"}, {"frequency_cm-1": 321, "symmetry": "Ag", "relative_intensity": null, "raman_active": true, "kinetic_energy": "S 86%", "motion": "stretches In–S symmetrically"}]}, "structure": {"cell": {"a": 6.949, "b": 11.672, "c": 11.505}, "sites": [["Ba", "4a", 0, 0, 0.25], ["In", "8l", 0.015, 0.2716, 0], ["Te", "8k", 0.25, 0.25, 0.3182], ["S", "8l", 0.2159, 0.0892, 0]], "relaxed_in": "r²SCAN+rVV10", "starting_structure": "a calculated one, made by putting other elements into a structure from the Materials Project or the Crystallography Open Database and relaxing it with the learned potential PET-OMat"}, "ground_state": {"method": "r²SCAN+rVV10", "program": "dft", "energy_above_hull_meV_per_atom": 46, "magnetic_order": "none"}, "notes_on_the_results": {"notes": ["The Born charges, as means over directions and each element's atoms, are 2.70 for Ba, 2.79 for In, −1.78 for Te and −2.36 for S. A line's dipole needn't follow from the mean Born charges, since their principal values run from 2.02 to 3.24 for Ba, from 1.74 to 3.81 for In, from −2.12 to −1.17 for Te and from −2.93 to −2.03 for S."]}, "run_times": {"this_property": ["r²SCAN+rVV10 finite-difference Γ-point phonons with their ground state (14 atoms, 32 k-points): 91 s on 16 vCPUs (AMD EPYC).", "r²SCAN DFPT permittivity and Born charges with their ground state (14 atoms, 32 k-points, further k-points of its own for the field's response): 57 s on 16 vCPUs (AMD EPYC).", "Together these used 39 vCPU-minutes."]}}